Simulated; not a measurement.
{"material": "amorphous Hf₄₀Si₃₄Al₂₆ oxynitride with 50% N", "nominal_atomic_percent": {"Al": 10.42, "Hf": 16.03, "N": 29.97, "O": 29.97, "Si": 13.62}, "how_its_cells_were_made": "The learned potential PET-MAD-S 1.6 cooled 6 melts of about 101 atoms (starting temperature 4200 to 4500 K) at 93 to 99 K/ps, with its pressure corrected to DFT's, to 45% of their starting temperature, and then to 300 K in a few ps. VASP, in r²SCAN+rVV10 without spin, then relaxed each glass's atoms and volume at 0 K. Springs kept the hot anions from pairing. So fast a quench leaves more disorder than a real glass has, and the composition may really crystallise or unmix.", "cell": "Number 2 of 6. One cell's values scatter about the glass's.", "atoms_in_the_cell": {"Al": 11, "Hf": 16, "N": 31, "O": 30, "Si": 14}, "structure": {"method": "A learned potential's quench, last relaxed in r²SCAN+rVV10 by our DFT code.", "cubic_cell_side_angstrom": 10.576, "positions_angstrom": {"Al": [[9.83, 4.63, 3.61], [8.76, 2.56, 6.04], [2.45, 8.9, 8.23], [3.06, 0.61, 10.14], [4.38, 4.97, 3.19], [1.9, 6.15, 9.62], [8.32, 10.35, 10.44], [3.12, 1.27, 7.25], [7.02, 7.74, 6.8], [5.94, 2.13, 7.06], [5.65, 7.15, 1.94]], "Hf": [[6.2, 10.24, 1.78], [4.16, 6.55, 6.73], [2.91, 1.38, 2.36], [5.32, 8.35, 9.58], [9.83, 7.39, 7.9], [1.1, 2.27, 5.03], [7.1, 5.18, 5.33], [5.7, 2.52, 4.22], [8.5, 1.51, 2.37], [0.16, 9.65, 1.99], [2.44, 9.29, 4.99], [9.48, 6.19, 0.57], [8.52, 2.83, 9.35], [5.67, 2.21, 10.44], [8.41, 7.56, 3.23], [1.43, 6.77, 2.48]], "N": [[5.94, 6.29, 9.61], [6.56, 3.87, 0.72], [1.31, 1.13, 9.43], [7.0, 3.09, 5.82], [4.54, 0.88, 1.01], [8.58, 5.82, 4.25], [7.89, 6.22, 7.36], [4.65, 9.32, 4.97], [2.58, 7.08, 5.61], [1.86, 4.2, 9.3], [10.08, 7.64, 1.93], [4.31, 2.27, 6.06], [3.45, 9.4, 9.68], [2.17, 10.21, 1.28], [8.92, 0.72, 5.91], [6.11, 7.01, 5.41], [5.4, 8.3, 7.54], [4.03, 4.62, 7.57], [6.23, 4.44, 3.45], [8.94, 0.39, 8.7], [6.72, 1.12, 3.2], [6.33, 0.26, 7.04], [10.18, 0.56, 3.38], [3.81, 1.96, 8.89], [7.58, 6.21, 1.64], [7.55, 1.39, 0.43], [0.24, 4.98, 1.72], [6.47, 8.47, 2.98], [3.3, 10.03, 7.0], [1.98, 4.13, 5.64], [2.25, 7.24, 0.61]], "O": [[0.3, 6.28, 6.73], [10.15, 10.0, 0.03], [8.38, 9.98, 1.72], [8.33, 8.89, 7.14], [8.41, 4.88, 9.7], [9.26, 3.06, 7.62], [1.61, 8.62, 3.25], [6.58, 2.62, 8.63], [4.45, 4.9, 5.1], [2.84, 7.12, 8.38], [10.17, 2.85, 10.48], [1.36, 2.8, 3.06], [2.67, 5.02, 2.53], [0.18, 6.54, 9.49], [8.62, 3.61, 2.5], [8.45, 7.39, 9.59], [9.05, 8.91, 4.49], [4.47, 6.94, 3.37], [6.72, 9.48, 10.32], [9.89, 3.26, 4.83], [4.09, 2.94, 3.06], [0.61, 5.77, 4.18], [2.51, 0.69, 4.18], [0.64, 9.18, 8.36], [4.39, 4.02, 10.16], [4.65, 8.48, 1.1], [2.07, 2.8, 0.84], [1.52, 1.67, 6.78], [0.62, 9.79, 5.59], [4.8, 5.71, 1.4]], "Si": [[1.4, 5.78, 5.61], [3.44, 3.68, 8.87], [5.0, 9.74, 6.62], [9.81, 10.3, 4.86], [5.4, 8.01, 4.25], [0.05, 0.02, 9.12], [7.55, 6.1, 9.01], [2.98, 8.78, 0.66], [7.27, 4.55, 2.11], [8.09, 10.54, 7.21], [1.12, 2.76, 9.95], [1.56, 3.96, 1.96], [5.52, 5.06, 0.13], [3.61, 3.86, 6.08]]}}, "density": {"method": "The volume that VASP's r²SCAN+rVV10 gave after the learned potential's quench.", "known_error": "It was 4% from the measured density (root mean square) in 45 oxide glasses and dense films.", "g_per_cm3": 6.26}, "thermal_conductivity": {"method": "Calculated by the harmonic theory of Allen and Feldman, in r²SCAN+rVV10 without spin, by our plane-wave PAW DFT code. That relaxed the cell's atoms again at its volume, to 0.003 eV/Å, and found its force constants by perturbation theory, at 500 eV and Γ. They were interpolated to 4×4×4 wavevectors, with the long-ranged forces of the Born charges. A mode's diffusivity sums its couplings to the others by the heat flux, and we gave that sum's delta function a Gaussian's standard deviation of 1.4 meV, which is four spacings of the lower half of the modes. The modes have Bose–Einstein statistics, and the structure is frozen at every temperature. Anharmonicity, the long free paths of sound waves, any electrons' heat and a film's interfaces are left out.", "known_error": "It usually reads low, and it failed its check on films. For about 55 bulk oxide glasses at room temperature, it gave a median 0.8 of the measured value, and 0.65 to 1.1 for eight in ten. About a quarter of those were measured as diffusivities, which we multiplied by our own heat capacities. For 19 oxide and nitride films the median was 0.8 too, but that range was 0.5 to 1.6, and it predicted the changes between one laboratory's films no better than assuming none. In–Zn and In–Ga–Zn oxides read 0.45 to 0.75, and no oxide of Hf or Zr could be checked. Other temperatures are nearly unchecked, and the cold values can be much lower still, as Si₃N₄'s was at 100 K.", "at_300_k_w_per_m_k": 0.799, "along_x_y_and_z_at_300_k_w_per_m_k": [0.786, 0.806, 0.805], "by_temperature_w_per_m_k": {"100 K": 0.324, "150 K": 0.489, "200 K": 0.621, "250 K": 0.722, "300 K": 0.799, "400 K": 0.902, "500 K": 0.963, "600 K": 1.0}}, "dielectric_response": {"method": "Perturbation theory in r²SCAN+rVV10 by our DFT code, on a shifted 2×2×2 mesh, with the ions' part from the harmonic modes at Γ. One soft mode can dominate that part in a cell.", "known_error": "These weren't themselves checked against measurements. In 356 oxide cells both constants were a median 2% above those of a method in VASP, whose static constant erred by about 25% against measured oxides. That one was 1.6 to 1.8 times too high for five of nine films with much La or Zr, and only 0.4 to 0.6 of the four highest measured constants, those of Nb₂O₅, SrTa₂O₆, LaLuO₃ and a bismuth borate.", "electronic_dielectric_constant": 4.54, "static_dielectric_constant": 15.1, "mean_born_charges_e": {"Al": 2.94, "Hf": 4.67, "N": -2.7, "O": -2.33, "Si": 3.32}}, "run_times": ["r²SCAN+rVV10 relaxation, perturbation theory with a field and Allen–Feldman sums in our DFT code (102 atoms): 606 s on 16 vCPUs (AMD EPYC)."]}